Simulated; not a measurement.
{"formula": "KCl", "space_group": "Fm-3m", "property": "the electronic and static permittivities, Born charges and optical vibrations at Γ", "method": {"name": "the dielectric response, starting from the crystal as relaxed in PBE+D3", "program": "our DFT code", "run_in": "PBE+D3", "as_run": ["Our DFT code calculated the response to a field and the vibrations at Γ by perturbation theory in PBE+D3, for the relaxed crystal."], "by_quantity": ["birefringence: PBE+D3, of the electrons alone, at long wavelengths; in size", "refractive index: PBE+D3, of the electrons alone, at long wavelengths"], "in_general": "Perturbation theory gives the electronic permittivity and, except in most magnets, the Born charges. Where it can't take the ground state's functional, another stands in. Harmonic vibrations give the ions' part. Against measurements, r²SCAN's electronic permittivity was typically 5% off (HSE06's 2%), at worst 31% high or 66% low, and the top frequency 3%. Across 120 crystals, r²SCAN's static permittivity was typically 4% off below 20, and 21% above. Our DFT code gives the electrons' response and force constants. A repeat uses VASP. Our own scripts take slopes where runs give only forces or Berry phases, impose symmetry and sum rules, find the modes, and apply Gonze and Lee's formulas."}, "notes": ["Our DFT code calculated the response to a field and the vibrations at Γ by perturbation theory in PBE+D3, for the relaxed crystal."], "structure": {"cell": {"a": 6.264}, "sites": [["K", "4a", 0, 0, 0], ["Cl", "4b", 0.5, 0.5, 0.5]], "relaxed_in": "PBE+D3", "starting_structure": "a measured one from the Crystallography Open Database"}, "values": {"electronic_permittivity": 2.34, "static_permittivity": 5.0, "refractive_index": 1.528, "birefringence": 0, "lowest_optical_vibration_at_Γ_in_cm⁻¹": 144, "highest_vibration_at_Γ_without_the_longitudinal_shift_in_cm⁻¹": 144, "highest_vibration_at_Γ_with_the_longitudinal_shift_in_cm⁻¹": 210}, "notes_on_the_results": {"notes": ["Electronic permittivity ε∞, with the ions held: 2.34. Well below the gap and above the vibrations, the mean gives a refractive index of 1.528.", "Born charges in e, as means over directions: K +1.12, Cl −1.12.", "Static permittivity, with the ions free and the cell held: 4.97. The ions' part comes from the vibration at 144 cm⁻¹, whose kinetic energy is 52% Cl and 48% K.", "Optical vibrations at Γ, without the longitudinal shift, in cm⁻¹: 144* (×3). Those marked * are infrared-active. With the field that a long polar wave brings, the highest frequency in any direction is 210 cm⁻¹."]}, "run_times": {"this_calculation": ["Our DFT code, PBE+D3 DFPT Γ-point phonons, permittivity and Born charges with their ground state (2 atoms, 5×5×5 k-mesh, 6×6×6 k-mesh for the field's response in a reduced basis): 18 s on 4 vCPUs (Intel Xeon)."]}}